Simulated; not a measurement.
{"material": "A free film of polar orthorhombic (Pca2₁) HfO2 with (001) faces, 3 layers of cations thick, at its crystal's own lattice, with 2 × (H2O taken up) on each face of the cell, with 1 × (H⁺ taken off on the polarisation's positive face and H⁺ added on its negative one) in the cell", "series": ["A free film of polar orthorhombic (Pca2₁) HfO2 with (001) faces, at its crystal's own lattice, with 2 × (H2O taken up) on each face of the cell, with 1 × (H⁺ taken off on the polarisation's positive face and H⁺ added on its negative one) in the cell. What changes is the thickness.", "A free film of a compound in the phase polar orthorhombic (Pca2₁) with (001) faces, 3 layers of cations thick, at its crystal's own lattice, with 2 × (H2O taken up) on each face of the cell, with 1 × (H⁺ taken off on the polarisation's positive face and H⁺ added on its negative one) in the cell. What changes is the compound."], "method": "Plane-wave PAW DFT in VASP 6.6.1, with static nuclei and a 600 eV cutoff, on a neutral periodic film of Hf6O16H8 with 14 Å of vacuum and a dipole correction. It was cut from the crystal's r²SCAN+rVV10 structure (indexed on a cell of 5.225, 5.015 and 5.038 Å at 90.0°, 90.0° and 90.0°), with a face of 5.015 × 5.225 Å at 90.0°. Energies are on a 2×2 k-mesh that is shifted off Γ. Levels are on a 2×2 one with Γ, which can miss a band's edge, and so are HSE06's energies, as differences from r²SCAN+rVV10's. One-shot HSE06 is HSE06's energy and levels on r²SCAN+rVV10's orbitals, without self-consistency. There is no vibrational energy, substrate or electrode. The learned potential PET-MAD, with an electrostatic term of ours, relaxed 1086 arrangements of a face on 1 cut of the crystal, with the inside held, and then 44 whole films. With its steps, r²SCAN+rVV10 relaxed 4 structures, and this is the lowest that keeps the phase. The others ended +0.00, +0.06 and +0.11 eV from it. No larger cell was searched, and no other phase unless the film fell into it. Every atom was free, with no symmetry. The other functionals' values are single points on that structure and on its crystal's. By our own marks, a film keeps its phase if at most a twentieth of its middle layers' bonds break, as few are new, and as vectors they lie within 0.35 Å of the crystal's on average. A bond that moves by over 1.2 Å counts as broken.", "known_errors": ["We have no measured energy for this sort of ending.", "The crystals' ionisation energies in HSE06, one-shot or self-consistent, against 9 from photoemission on oxides and GaN: 7% off on average (our mark is 10%), and 3 are too large in size; the changes between them are 71% off (mark 50%), and 24 of 27 go the right way. This missed our marks.", "A search with twice the effort, from another seed, found a lower form, by over 0.02 J/m², in 3 of 34 films with an ending or moved ions that keep their phase. The largest gain was 0.09 J/m², or 8% of their mean surface energy.", "The records give the forms so found, but a film with no such start may have missed as much.", "With hydrogen on the faces, the levels depend on which of several nearly tied arrangements is lowest. In 33 of our first 94 watered films with several forms, those within 0.1 eV of each other differed by over 0.5 eV in the vacuum's step, and by up to 1.9 eV, or 30% of an ionisation energy.", "In PBEsol, Quantum ESPRESSO's energies for each area differ from VASP's by 1.1% on average, in 82 of our bare films.", "On average over the 348 of our bare HfO2 films that had both, one-shot HSE06 differs from self-consistent HSE06 by 0.3% in the energy for each area, +0.05 eV (+0.6%) in the ionisation energy and +0.13 eV (+2.5%) in the gap.", "Another code, our DFT code, with its own PAW files, puts the polar, antipolar and tetragonal crystals' r²SCAN+rVV10 energies over the monoclinic's within 2.1 meV per cation of VASP's, and within 3.5%."], "doubts": ["Some of these results are doubtful; see the notes after them."], "thickness_at_the_crystal's_density_nm": 0.76, "r²SCAN+rVV10_phase": "Of the 28 bonds that its middle has as cut, it has broken 0, and it has made 0 new. As vectors they lie 0.06 Å from the crystal's. The coordination there is 6.7. So it keeps its phase.", "energies": {"about": "The film's energy over that of its crystal and the gases, for the area of its two faces, so it's their mean. The cell takes up 4 H2O, as free molecules at 0 K.", "surface_energy_J_per_m2": {"r²SCAN+rVV10": -0.181, "r²SCAN": -0.223, "PBEsol": -0.289, "LDA": -0.621, "one-shot HSE06": -0.096, "HSE06": -0.101}, "the_compound's_usual_phase": "monoclinic (P2₁/c)", "the_film's_energy_over_that_phase's_crystal_and_the_gases_meV_per_cation": {"r²SCAN+rVV10": -54.1, "r²SCAN": -59.7, "PBEsol": -97.5, "LDA": -289.8, "one-shot HSE06": 19.7, "HSE06": 17.3}, "its_own_crystal's_part_of_that_meV_per_cation": {"r²SCAN+rVV10": 44.8, "r²SCAN": 61.7, "PBEsol": 60.0, "LDA": 48.6, "one-shot HSE06": 71.9, "HSE06": 72.4}, "coverage": "7.63 × (H2O taken up) per nm²", "energy_of_the_change_from_the_bare_film_eV": {"for": "the whole cell", "r²SCAN+rVV10": -9.403, "r²SCAN": -8.701, "PBEsol": -8.487, "LDA": -10.373, "one-shot HSE06": -7.758, "HSE06": -7.753, "methods_agree_on_the_sign": "yes"}}, "r²SCAN+rVV10_stress": {"about": "The film's stress beyond its crystal's, as the mean of its two faces. It's positive where a face would shrink, and x is along the cell's first axis.", "surface_stress_N_per_m": {"xx": -0.11, "yy": -1.48, "xy": -0.99}}, "r²SCAN+rVV10_polarisation": {"the_crystal's_bound_charge_by_formal_charges": "0.91 e on each face of the cell (56 μC/cm²), positive on the bottom", "opposite_charge_of_the_moved_ions_e": 1, "cations'_mean_shift_against_the_anions_along_x_y_and_the_normal_A": {"in_the_crystal": [0.0, 0.0, -0.287], "in_the_film's_middle": [0.013, -0.017, -0.3]}, "about_that_shift": "The film's is the crystal's, plus the mean change in each middle cation's offset from the centre of the 8 anions that are its nearest in the unstrained crystal. ", "that_shift_in_the_middle_along_the_crystal's_as_percent_of_it": 104}, "levels_eV": {"the_top's_vacuum_over_the_bottom's": {"r²SCAN+rVV10": -0.48, "r²SCAN": -0.48, "PBEsol": -0.46, "LDA": -0.46, "HSE06": -0.54}, "about_the_edges": "Against the vacuum beside each face. The film's own edges are its last filled and first empty levels, wherever in the film they lie. The crystal's edges are those of the bulk, placed by the mean potential at the middle layers' cations, so they leave out surface states and confinement.", "the_film's_own_edges": {"r²SCAN+rVV10": {"top": {"ionisation_energy": 5.56, "electron_affinity": 0.64}, "bottom": {"ionisation_energy": 6.05, "electron_affinity": 1.13}, "gap": 4.92}, "one-shot HSE06": {"top": {"ionisation_energy": 6.33, "electron_affinity": 0.65}, "bottom": {"ionisation_energy": 6.82, "electron_affinity": 1.14}, "gap": 5.68}, "HSE06": {"top": {"ionisation_energy": 6.26, "electron_affinity": 0.67}, "bottom": {"ionisation_energy": 6.8, "electron_affinity": 1.21}, "gap": 5.59}}, "the_crystal's_edges": {"r²SCAN+rVV10": {"top": {"ionisation_energy": 5.65, "electron_affinity": 0.64}, "bottom": {"ionisation_energy": 6.14, "electron_affinity": 1.13}, "gap": 5.01}, "one-shot HSE06": {"top": {"ionisation_energy": 6.4, "electron_affinity": 0.13}, "bottom": {"ionisation_energy": 6.89, "electron_affinity": 0.62}, "gap": 6.27}, "HSE06": {"top": {"ionisation_energy": 6.35, "electron_affinity": 0.17}, "bottom": {"ionisation_energy": 6.89, "electron_affinity": 0.71}, "gap": 6.18}}, "change_in_the_crystal's_ionisation_energy_from_the_bare_film_as_the_faces'_mean": {"r²SCAN+rVV10": -1.78, "one-shot HSE06": -1.77, "HSE06": -1.8, "methods_agree_on_the_sign": "yes"}}, "r²SCAN+rVV10_structure": {"about": "Coordinations are Hoppe's effective ones, with their weighted bond lengths. An anion's charge is Bader's, with its hydrogens'. A face's anions are those down to 1.2 Å under its outer layer of cations.", "space_group_within_0.05_A": "P1", "its_cut_leaves_two_like_faces": false, "the_crystal": {"coordination": 6.8, "bond_A": 2.131, "bader_charge_e": 2.66, "anions": ["4 O on 3 cations at 2.10 Å, -1.32 e", "4 O on 4 cations at 2.17 Å, -1.34 e"]}, "layers_of_cations_from_the_top": {"coordination": [6.8, 6.7, 6.8], "bond_A": [2.128, 2.133, 2.128], "bader_charge_e": [2.67, 2.66, 2.66]}, "spacings_between_them_A": [2.5, 2.522], "their_changes_from_the_crystal's_percent": [-0.8, 0.1], "each_face's_anions_and_any_foreign_ones_inside": {"top": ["2 O on 3 cations at 2.09 Å, -1.31 e", "1 O on 4 cations at 2.18 Å, -1.34 e", "1 OH on 1 cation at 2.14 Å, -0.69 e", "2 OH on 2 cations at 2.18 Å, -0.68 e", "1 OH2 on 1 cation at 2.25 Å, -0.02 e"], "bottom": ["1 O on 2 cations at 2.01 Å, -1.29 e", "3 OH on 2 cations at 2.16 Å, -0.68 e"]}, "cell_A": [[5.015, 0.0, 0.0], [0.0, 5.225, 0.0], [0.0, 0.0, 23.7]], "fractional_positions": {"H": "0.9213 0.3611 0.7046; 0.4640 0.1949 0.6901; 0.9884 0.7510 0.6840; 0.8307 0.0069 0.6682; 0.3084 0.5586 0.6653; 0.2013 0.4977 0.3426; 0.7156 0.8991 0.3354; 0.4792 0.2405 0.2954", "O": "0.0123 0.9407 0.6759; 0.9767 0.4636 0.6732; 0.5375 0.1641 0.6532; 0.4520 0.6668 0.6507; 0.9304 0.1406 0.5698; 0.0580 0.6460 0.5686; 0.4510 0.2639 0.5482; 0.5440 0.7673 0.5478; 0.9160 0.3784 0.4672; 0.0762 0.8737 0.4654; 0.5388 0.7363 0.4413; 0.4519 0.2398 0.4395; 0.9219 0.1314 0.3666; 0.0840 0.6239 0.3615; 0.5700 0.7719 0.3348; 0.4284 0.2755 0.3337", "Hf": "0.7292 0.4658 0.5994; 0.2675 0.9628 0.5982; 0.2614 0.5361 0.4939; 0.7352 0.0347 0.4927; 0.7258 0.4586 0.3873; 0.2690 0.9668 0.3866"}}, "notes_on_the_results": {"doubts": ["The bare film that its change counts from is only metastable, 0.84 J/m² over one that has left the phase, in r²SCAN+rVV10."]}, "run_times": ["a crystal's r²SCAN+rVV10 relaxation in VASP, with steps from PET-MAD (12 atoms): 430 s on 8 vCPUs (AMD EPYC).", "a search of the faces with the learned potential PET-MAD, 5 runs (18 to 30 atoms): 142 to 553 s each on 16 vCPUs (AMD EPYC, Intel Xeon).", "a film's r²SCAN+rVV10 relaxation in VASP, with steps from PET-MAD, 4 runs (30 atoms): 241 to 333 s each on 16 vCPUs (AMD EPYC, Intel Xeon).", "relaxations with the learned potential PET-MAD, 2 runs (18 to 30 atoms): 26 to 35 s each on 8 vCPUs (AMD EPYC).", "a film's single points in VASP, in r²SCAN+rVV10, r²SCAN, PBEsol and the LDA, with Bader's charges by critic2 (30 atoms): 270 s on 16 vCPUs (AMD EPYC).", "a film's one-shot HSE06 single point in VASP, after one in r²SCAN+rVV10, 2 runs (18 to 30 atoms): 124 to 153 s each on 16 vCPUs (AMD EPYC).", "a film's HSE06 single point in VASP, after one in r²SCAN+rVV10, 2 runs (18 to 30 atoms): 485 to 623 s each on 16 vCPUs (AMD EPYC).", "a crystal's single points in VASP, in r²SCAN+rVV10, r²SCAN, PBEsol and the LDA, with Bader's charges by critic2, 2 runs (12 atoms): 144 to 257 s each on 8 vCPUs (AMD EPYC).", "a crystal's one-shot HSE06 single point in VASP, after one in r²SCAN+rVV10, 3 runs (12 atoms): 109 to 135 s each on 8 vCPUs (AMD EPYC).", "a crystal's HSE06 single point in VASP, after one in r²SCAN+rVV10 (12 atoms): 427 s on 16 vCPUs (AMD EPYC).", "a crystal's HSE06 single point in VASP, after one in r²SCAN+rVV10, 2 runs (12 atoms): 583 to 599 s each on 32 vCPUs (AMD EPYC).", "a crystal's r²SCAN+rVV10 relaxation in VASP, with steps from PET-MAD (12 atoms): 473 s on 16 vCPUs (AMD EPYC).", "a crystal's single points in VASP, in r²SCAN+rVV10, r²SCAN, PBEsol and the LDA, with Bader's charges by critic2 (12 atoms): 176 s on 16 vCPUs (AMD EPYC).", "a film's r²SCAN+rVV10 relaxation in VASP, with steps from PET-MAD, 3 runs (18 atoms): 274 to 335 s each on 8 vCPUs (AMD EPYC, Intel Xeon).", "a film's single points in VASP, in r²SCAN+rVV10, r²SCAN, PBEsol and the LDA, with Bader's charges by critic2 (18 atoms): 410 s on 8 vCPUs (AMD EPYC).", "a molecule's r²SCAN+rVV10 relaxation in VASP, and its single points in the other functionals (3 atoms): 457 s on 16 vCPUs (AMD EPYC)."]}